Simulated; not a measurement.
{"series": "Core levels after adsorption of compounds of Mo on hydroxylated wurtzite ZnO(0001), with 5.6 bridging OH per nm²", "what_changes": "the ligands", "about": "These values are gathered from the members' own records, and the series may have further members that aren't given here. A pair of members is compared in the methods that have both. The methods disagree on it if two put it in opposite orders, each by more than any stated margin, and it's otherwise too close to tell if one is within that margin. Signs are counted likewise. A percentage is null where the mean size is within the margin. Agreement between methods doesn't show that they're right.", "quantities": [{"quantity": "Mo 3d5/2 binding energy from the clean face's vacuum level, in eV", "methods_and_checks": ["Plane-wave PAW DFT in VASP 6.6.1, as the difference of total energies with and without a core hole, corrected on a surface for the hole's periodic images. Each functional takes the same structure, which r²SCAN+rVV10 in our DFT code relaxed, mostly from a learned potential's proposal. Each element's binding energies are tied to one measured line, so the functionals' agreement on their size shows little, and it's their changes between members that test them. The runs have a frozen core, and on our test molecules r²SCAN's 2p shifts of Al, Si, P and S were on average 6 to 7% larger than all-electron PySCF's, by up to 0.6 eV, and some metals' were off by as large a share or more. A small shift whose initial- and final-state parts nearly cancel can be off by a larger one. A member with unlike atoms of an element gives the sort that its note names. Unless the quantity names an element, that atom can be of another element from one member to the next, as the one that binds comes first. Outside metals each face has its own zero, its vacuum level, so a change of binding energy between faces includes that of their potentials, and spectra wouldn't show it as it stands. Members can differ in their site and coverage, and their own records have the known errors."], "members": [{"member": "MoO2Cl2", "note": "3d5/2 of Mo in MoO2Cl2, bonded to 2 O and 2 Cl, and to O of the surface; its own record has a doubt; its sort is unchecked against measurements. Its energy was slow to settle, probably as electrons drifted into a level that the hole pulls down, so every functional's value may include some or all of that transfer.", "r²SCAN": 235.39, "HSE06": 236.22, "PBEsol": 234.95}, {"member": "MoF6", "note": "3d5/2 of Mo in MoF6, bonded to 6 F, and to O of the surface; its own record has a doubt; its sort is unchecked against measurements. Its energy was slow to settle, probably as electrons drifted into a level that the hole pulls down, so every functional's value may include some or all of that transfer.", "r²SCAN": 236.85, "HSE06": 237.95, "PBEsol": 236.33}, {"member": "Mo(CO)6", "note": "", "r²SCAN": 231.05, "HSE06": 231.08, "PBEsol": 230.99}], "agreement": {"margin": 0.1, "all methods": {"on_each_member's_sign": {"agree": 3, "disagree": 0}, "on_each_pair's_order": {"agree": 3, "disagree": 0}}, "HSE06 against r²SCAN": {"on_each_member's_sign": {"agree": 3, "disagree": 0}, "on_each_pair's_order": {"agree": 3, "disagree": 0}, "mean_difference": 0.653, "mean_absolute_difference_as_percent_of_the_mean_size": 0.3, "mean_absolute_difference_in_changes_between_members_as_percent_of_their_mean_size": 18.4}, "PBEsol against r²SCAN": {"on_each_member's_sign": {"agree": 3, "disagree": 0}, "on_each_pair's_order": {"agree": 3, "disagree": 0}, "mean_difference": -0.34, "mean_absolute_difference_as_percent_of_the_mean_size": 0.1, "mean_absolute_difference_in_changes_between_members_as_percent_of_their_mean_size": 7.9}}}, {"quantity": "shift of the named atom's line from the free molecule's, in eV", "methods_and_checks": ["Plane-wave PAW DFT in VASP 6.6.1, as the difference of total energies with and without a core hole, corrected on a surface for the hole's periodic images. Each functional takes the same structure, which r²SCAN+rVV10 in our DFT code relaxed, mostly from a learned potential's proposal. Each element's binding energies are tied to one measured line, so the functionals' agreement on their size shows little, and it's their changes between members that test them. The runs have a frozen core, and on our test molecules r²SCAN's 2p shifts of Al, Si, P and S were on average 6 to 7% larger than all-electron PySCF's, by up to 0.6 eV, and some metals' were off by as large a share or more. A small shift whose initial- and final-state parts nearly cancel can be off by a larger one. A member with unlike atoms of an element gives the sort that its note names. Unless the quantity names an element, that atom can be of another element from one member to the next, as the one that binds comes first. Outside metals each face has its own zero, its vacuum level, so a change of binding energy between faces includes that of their potentials, and spectra wouldn't show it as it stands. Members can differ in their site and coverage, and their own records have the known errors."], "members": [{"member": "MoO2Cl2", "note": "3d5/2 of Mo in MoO2Cl2, bonded to 2 O and 2 Cl, and to O of the surface; counted from free MoO2Cl2's Mo bonded to 2 O and 2 Cl; its own record has a doubt; its sort is unchecked against measurements. Its energy was slow to settle, probably as electrons drifted into a level that the hole pulls down, so every functional's value may include some or all of that transfer.", "r²SCAN": -4.22, "HSE06": -4.05, "PBEsol": -4.19}, {"member": "MoF6", "note": "3d5/2 of Mo in MoF6, bonded to 6 F, and to O of the surface; counted from free MoF6's Mo bonded to 6 F; its own record has a doubt; its sort is unchecked against measurements. Its energy was slow to settle, probably as electrons drifted into a level that the hole pulls down, so every functional's value may include some or all of that transfer.", "r²SCAN": -6.82, "HSE06": -6.87, "PBEsol": -6.58}, {"member": "Mo(CO)6", "note": "", "r²SCAN": -3.79, "HSE06": -3.77, "PBEsol": -3.8}], "agreement": {"margin": 0.1, "all methods": {"on_each_member's_sign": {"agree": 3, "disagree": 0}, "on_each_pair's_order": {"agree": 3, "disagree": 0}}, "HSE06 against r²SCAN": {"on_each_member's_sign": {"agree": 3, "disagree": 0}, "on_each_pair's_order": {"agree": 3, "disagree": 0}, "mean_difference": 0.0467, "mean_absolute_difference_as_percent_of_the_mean_size": 1.6, "mean_absolute_difference_in_changes_between_members_as_percent_of_their_mean_size": 7.3}, "PBEsol against r²SCAN": {"on_each_member's_sign": {"agree": 3, "disagree": 0}, "on_each_pair's_order": {"agree": 3, "disagree": 0}, "mean_difference": 0.0867, "mean_absolute_difference_as_percent_of_the_mean_size": 1.9, "mean_absolute_difference_in_changes_between_members_as_percent_of_their_mean_size": 8.3}}}, {"quantity": "O 1s binding energy from the clean face's vacuum level, in eV", "methods_and_checks": ["Plane-wave PAW DFT in VASP 6.6.1, as the difference of total energies with and without a core hole, corrected on a surface for the hole's periodic images. Each functional takes the same structure, which r²SCAN+rVV10 in our DFT code relaxed, mostly from a learned potential's proposal. Each element's binding energies are tied to one measured line, so the functionals' agreement on their size shows little, and it's their changes between members that test them. The runs have a frozen core, and on our test molecules r²SCAN's 2p shifts of Al, Si, P and S were on average 6 to 7% larger than all-electron PySCF's, by up to 0.6 eV, and some metals' were off by as large a share or more. A small shift whose initial- and final-state parts nearly cancel can be off by a larger one. A member with unlike atoms of an element gives the sort that its note names. Unless the quantity names an element, that atom can be of another element from one member to the next, as the one that binds comes first. Outside metals each face has its own zero, its vacuum level, so a change of binding energy between faces includes that of their potentials, and spectra wouldn't show it as it stands. Members can differ in their site and coverage, and their own records have the known errors."], "members": [{"member": "MoO2Cl2", "note": "1s of O in MoO2Cl2, bonded to Mo, and to Zn of the surface; its own record has a doubt; its sort is unchecked against measurements", "r²SCAN": 533.91, "HSE06": 533.88, "PBEsol": 534.01}, {"member": "Mo(CO)6", "note": "", "r²SCAN": 535.06, "HSE06": 534.96, "PBEsol": 535.14}], "agreement": {"margin": 0.1, "all methods": {"on_each_member's_sign": {"agree": 2, "disagree": 0}, "on_each_pair's_order": {"agree": 1, "disagree": 0}}, "HSE06 against r²SCAN": {"on_each_member's_sign": {"agree": 2, "disagree": 0}, "on_each_pair's_order": {"agree": 1, "disagree": 0}, "mean_difference": -0.065, "mean_absolute_difference_as_percent_of_the_mean_size": 0.0, "mean_absolute_difference_in_changes_between_members_as_percent_of_their_mean_size": 6.1}, "PBEsol against r²SCAN": {"on_each_member's_sign": {"agree": 2, "disagree": 0}, "on_each_pair's_order": {"agree": 1, "disagree": 0}, "mean_difference": 0.09, "mean_absolute_difference_as_percent_of_the_mean_size": 0.0, "mean_absolute_difference_in_changes_between_members_as_percent_of_their_mean_size": 1.7}}}, {"quantity": "shift from the substrate's own line, of a surface atom that the species has changed, in eV", "methods_and_checks": ["Plane-wave PAW DFT in VASP 6.6.1, as the difference of total energies with and without a core hole, corrected on a surface for the hole's periodic images. Each functional takes the same structure, which r²SCAN+rVV10 in our DFT code relaxed, mostly from a learned potential's proposal. Each element's binding energies are tied to one measured line, so the functionals' agreement on their size shows little, and it's their changes between members that test them. The runs have a frozen core, and on our test molecules r²SCAN's 2p shifts of Al, Si, P and S were on average 6 to 7% larger than all-electron PySCF's, by up to 0.6 eV, and some metals' were off by as large a share or more. A small shift whose initial- and final-state parts nearly cancel can be off by a larger one. A member with unlike atoms of an element gives the sort that its note names. Unless the quantity names an element, that atom can be of another element from one member to the next, as the one that binds comes first. Outside metals each face has its own zero, its vacuum level, so a change of binding energy between faces includes that of their potentials, and spectra wouldn't show it as it stands. Members can differ in their site and coverage, and their own records have the known errors."], "members": [{"member": "MoO2Cl2", "note": "2p3/2 of surface Zn bonded to 4 O, and to O of the species; its own record has a doubt; its sort is unchecked against measurements. Its polar slab has a field that, by a PBEsol test of one ending, lowers the top's lines against the substrate's own by roughly 0.2 eV, which can be most of a shift.", "r²SCAN": 0.1, "HSE06": 0.13, "PBEsol": 0.04}, {"member": "MoF6", "note": "2p3/2 of surface Zn bonded to 3 O, and to F of the species; its own record has a doubt; its sort is unchecked against measurements. Its polar slab has a field that, by a PBEsol test of one ending, lowers the top's lines against the substrate's own by roughly 0.2 eV, which can be most of a shift.", "r²SCAN": -0.06, "HSE06": -0.02, "PBEsol": -0.14}, {"member": "Mo(CO)6", "note": "2p3/2 of surface Zn bonded to 3 O, and to O of the species; its own record has a doubt; its sort is unchecked against measurements. Its polar slab has a field that, by a PBEsol test of one ending, lowers the top's lines against the substrate's own by roughly 0.2 eV, which can be most of a shift.", "r²SCAN": 0.22, "HSE06": 0.23, "PBEsol": 0.19}], "agreement": {"margin": 0.1, "all methods": {"on_each_member's_sign": {"agree": 1, "disagree": 0, "too_close_to_tell": 2}, "on_each_pair's_order": {"agree": 2, "disagree": 0, "too_close_to_tell": 1}}, "HSE06 against r²SCAN": {"on_each_member's_sign": {"agree": 1, "disagree": 0, "too_close_to_tell": 2}, "on_each_pair's_order": {"agree": 2, "disagree": 0, "too_close_to_tell": 1}, "mean_difference": 0.0267, "mean_absolute_difference_as_percent_of_the_mean_size": 21.1, "mean_absolute_difference_in_changes_between_members_as_percent_of_their_mean_size": 10.7}, "PBEsol against r²SCAN": {"on_each_member's_sign": {"agree": 1, "disagree": 0, "too_close_to_tell": 2}, "on_each_pair's_order": {"agree": 3, "disagree": 0}, "mean_difference": -0.0567, "mean_absolute_difference_as_percent_of_the_mean_size": 44.7, "mean_absolute_difference_in_changes_between_members_as_percent_of_their_mean_size": 17.9}}}]}